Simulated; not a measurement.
{"formula": "NbS", "space_group": "Cm", "property": "optical response and colour of a metal", "method": {"name": "r²SCAN", "program": "dft", "known_error": "In our tests on 21 metals, its reflectance near 633 nm missed the measured one by 4 percentage points in the median, but by 19 to 28 in copper, TiN and AuAl₂, and in an earlier test by 38 in VN."}, "notes": ["The spectrum is that of independent particles, without local fields or spin–orbit coupling. The free electrons' damping isn't calculated, but taken as 0.1 eV. The transitions between bands are smeared by 0.1 eV, and their lifetimes, which would smooth peaks and dips, are left out.", "A reflectance is a flat surface's at normal incidence, and the colour is that of its mirror reflection in daylight. They and ε are means over polarisations. The film is free-standing and has that mean ε, and the sunlight is AM1.5G. The sphere is far smaller than the wavelength, and a value for a range is a mean over photon energy."], "structure": {"cell": {"a": 8.633, "b": 3.26, "c": 4.904, "beta": 104.12}, "sites": [["Nb", "2a", 0, 0, 0], ["Nb", "2a", 0.3593, 0, 0.4496], ["S", "2a", 0.0802, 0, 0.5444], ["S", "2a", 0.7318, 0, 0.0793]], "relaxed_in": "r²SCAN", "starting_structure": "a calculated one from the Alexandria database"}, "values": {"unscreened_plasma_energy_of_free_electrons_eV": null, "polarisation_of_plasmon_and_onset": "none, as they are those of the mean ε", "lowest_plasmon_eV": null, "interband_onset_eV": null, "reflectance_percent": {"450 nm": 48, "550 nm": 49, "633 nm": 51, "650 nm": 51}, "permittivity_at_633_nm": {"ε1": 11, "ε2": 22}, "interband_ε2": {"0.5 eV": 29, "0.75 eV": 22, "1 eV": 18, "1.25 eV": 19, "1.5 eV": 22, "2 eV": 22, "3 eV": 17, "5 eV": 8.8}, "colour_CIELAB": {"L*": 76, "a*": 1, "b*": 1, "C*": 1}, "sunlight_absorbed_by_an_opaque_piece_percent": 50, "daylight_through_a_10_nm_film_percent": 21, "width_of_hyperbolic_range_eV": 0.0, "absorption_of_a_small_sphere_in_water_um2_per_um3": {"400 to 700 nm": 11, "700 to 1350 nm": 3.1}, "mean_interband_ε2_from_800_to_2500_nm": 21}, "ground_state": {"method": "r²SCAN", "program": "dft", "energy_above_hull_meV_per_atom": 92, "magnetic_order": "none"}, "notes_on_the_results": {"notes": ["In this method it is a semimetal, whose few free carriers depend on how the Fermi level is smeared. Their plasma energy comes out about 1.2 eV (1.4 along b, 1.1 perpendicular to the ab plane and 0.9 along a), which is too rough to count as a value, and the plasmon gets none either.", "Up to 8 eV, the mean ε₂ of the transitions between bands has a local peak of 24 at 1.8 eV. It is already over 1 at 0.3 eV, the lowest energy that is looked at, so no onset is given.", "At 633 nm, depending on the polarisation, the reflectance runs from 48 to 53%, a contrast of 5 points.", "The absorption of a small sphere of it in water has no strong, clear peak between 0.5 and 5 eV, but rises to 44 μm² per μm³ by 5 eV. The sphere's plasmon needs ε₁ near −3.5 and a small ε₂.", "From 5.48 eV to 7.51 eV, ε₁ is negative for one polarisation and positive for another, and that is the widest of several such stretches. But to count as hyperbolic it has to be larger in size than ε₂ in both, and no such range is 0.05 eV wide. Within that stretch it comes nearest at 6.28 eV, where ε is −1.5 + 9.2i at 25° from c and 2.1 + 10i at 39° from a.", "The remaining notes are on the crystal's structure and ground state.", "Another structure of this formula, a measured one (COD 1539266) in space group P6_3/mmc, lies 13 meV per atom below the crystal."]}, "run_times": {"this_property": ["r²SCAN single point with independent-particle optics (4 atoms, 972 k-points, 51 bands, k·p interpolation between the k-points): 45 s on 4 vCPUs (AMD EPYC)."]}}